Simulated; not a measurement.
{"formula": "YZr3Rh4", "space_group": "R-3m", "property": "Bader charges", "method": {"name": "r²SCAN, with Bader's analysis of the density", "program": "our DFT code", "known_error": "In our tests on over 100 crystals, our DFT code's and VASP's mean charges of an element differed by 0.01 e in the median, and by about 0.3 e at most, in perchlorates, where our DFT code's match a calculation with all the electrons."}, "notes": ["Sites are numbered by element in the order of the structure's list, and are given only where an element's atoms differ by 0.05 e or more.", "A Bader charge is not an oxidation state: in a salt it's usually smaller, and in an alloy it also counts how the atoms share the space.", "Our own script averages the atoms' charges, and gives any maximum of the density on a bond between two like atoms of a non-metal or metalloid to those atoms.", "Electrons between the atoms, as in an electride, count as an atom's unless the density has a maximum there."], "values": {"mean_charges_e": {"Y": 1.65, "Zr": 1.58, "Rh": -1.6}, "charges_of_unlike_sites_e": {"Zr1": 1.66, "Zr2": 1.55, "Rh1": -1.4, "Rh2": -1.8}, "mean_basin_volumes_Å3": {"Y": 15.7, "Zr": 13.8, "Rh": 23.5}}, "structure": {"cell": {"a": 4.557, "c": 25.173}, "sites": [["Y", "3a", 0, 0, 0], ["Zr", "3b", 0, 0, 0.5], ["Zr", "6c", 0, 0, 0.2474], ["Rh", "6c", 0, 0, 0.1318], ["Rh", "6c", 0, 0, 0.3957]], "relaxed_in": "r²SCAN", "starting_structure": "a calculated one from the Alexandria database"}, "ground_state": {"method": "r²SCAN", "program": "our DFT code", "energy_above_hull_meV_per_atom": 37, "magnetic_order": "none"}, "run_times": {"this_property": ["Our DFT code, r²SCAN single point with Bader charges (8 atoms, 722 k-points): 26 s on 4 vCPUs (AMD EPYC)."]}}